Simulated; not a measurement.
{"formula": "AgGeO(AsO4)", "space_group": "C2/c", "property": "relaxed structure and formation energy", "method": {"name": "r²SCAN", "program": "dft", "known_error": "On oxides and halides in our tests, it missed measured formation enthalpies by 0.07 eV per atom and volumes by 1% on average. Its competing phases and elements may have used any of our builds. Put on one zero, their energies agreed within 0.13 meV per atom in nine of ten, but about one magnetic run in fifty ended in another state."}, "notes": ["A learned potential took the relaxation's first steps, and DFT finished it. No distortion of lower symmetry was looked for, except any that an order of spins or orbitals brings, so the crystal may be unstable against one.", "The hull is built from a list of measured and predicted phases of these elements, in the same method. Most of those were relaxed by a learned potential and then loosely by DFT, which in a few left the potential's cell as it was.", "In our tests the cohesive energies of 22 transition metals missed by 0.4 eV per atom on average, and a compound carries its elements' errors in proportion.", "A label such as O1 counts that element's sites, in the structure's order.", "Our list of phases has no other structure of this formula, so none was compared.", "r²SCAN puts Cu's and Ag's filled d levels too high, so such a compound's gap is typically 0.8 to 1.5 eV too narrow, and can close."], "values": {"formation_energy_eV_per_atom": -1.258, "energy_above_hull_meV_per_atom": 40, "cohesive_energy_eV_per_atom": 4.24, "band_gap_eV": 1.08, "gap_is_direct": false, "least_direct_gap_eV": 1.21, "density_g_per_cm3": 6.04, "volume_Å3_per_atom": 11.53, "magnetic_order": "none", "dimensions_of_bonding": 3, "is_polar": false, "nearest_neighbours_Å": {"As–O": 1.69, "Ge–O": 1.8, "Ag–O": 2.36}, "neighbours": {"Ag": "7 O at 2.36 to 2.56 Å", "Ge": "6 O (2 at 1.80, 2 at 1.93 and 2 at 2.00 Å) [GeO₆ octahedron, uneven bonds, angles 87 to 93°]", "As": "4 O (2 at 1.69 and 2 at 1.70 Å) [AsO₄ tetrahedron]", "O1": "2 Ge at 1.80 Å (143° apart) and 1 Ag at 2.36 Å", "O2": "1 As at 1.70 Å, 1 Ge at 1.93 Å (As–O–Ge 125°) and 2 Ag at 2.45 and 2.56 Å", "O3": "1 As at 1.69 Å, 1 Ge at 2.00 Å (As–O–Ge 143°) and 1 Ag at 2.51 Å"}, "shortest_distances_of_other_pairs_Å": {"Ag–Ge": 3.4, "Ge–Ge": 3.41, "Ag–Ag": 3.98}, "lowest_mixture_of_other_formulas": [{"formula": "AgAsO3", "space_group": "R-3", "share_of_atoms": 0.625, "formation_energy_eV_per_atom": -0.987, "structure_is_from": "the Materials Project"}, {"formula": "GeO2", "space_group": "P4_2/mnm", "share_of_atoms": 0.375, "formation_energy_eV_per_atom": -1.818, "structure_is_from": "the Materials Project"}], "energy_above_that_mixture_meV_per_atom": 40}, "structure": {"cell": {"a": 6.707, "b": 8.81, "c": 6.83, "beta": 113.94}, "sites": [["Ag", "4e", 0, 0.334, 0.25], ["Ge", "4a", 0, 0, 0], ["As", "4e", 0, 0.6884, 0.25], ["O", "4e", 0, 0.0656, 0.25], ["O", "8f", 0.104, 0.2001, 0.6109], ["O", "8f", 0.195, 0.4262, 0.9226]], "relaxed_in": "r²SCAN", "before_relaxation": {"source": "a calculated one from the Alexandria database", "space_group": "C2/c", "cell": {"a": 6.86, "b": 8.944, "c": 6.944, "beta": 114.26}, "sites": [["Ag", "4e", 0, 0.3336, 0.25], ["Ge", "4a", 0, 0, 0], ["As", "4e", 0, 0.6883, 0.25], ["O", "4e", 0, 0.067, 0.25], ["O", "8f", 0.1049, 0.2001, 0.6106], ["O", "8f", 0.1948, 0.4276, 0.9235]]}}, "notes_on_the_results": {"notes": ["Through its 7 O, Ag shares edges with 2 Ag, 4 Ge and 1 As, and corners with 4 As. Through its 6 O, Ge shares edges with 4 Ag, and corners with 2 Ge (Ge–O–Ge 143°) and 4 As. Through its 4 O, As shares an edge with 1 Ag, and corners with 4 Ag and 4 Ge.", "The formation energy is relative to fcc Ag, diamond Ge, black As (not its usual form) and O₂ molecules.", "No lower state came from starting with parallel or opposed spins.", "The band gap is indirect, from the zone-boundary point k = (0, 1, 0) to Γ. The least direct gap lies at Γ. Here k is in the reciprocal axes of the conventional cell."]}, "run_times": {"relaxation_and_ground_state": ["The learned potential PET-MAD, first guess at the structure, which DFT may not use (16 atoms): 14 s on 4 vCPUs (AMD EPYC).", "r²SCAN single point, 3 runs (16 atoms): from 7 s (36 k-points, light settings) to 14 s (48 k-points, spin-polarised) on 4 vCPUs (AMD EPYC), summing to 34 s.", "r²SCAN single point (16 atoms, 245 k-points): 11 s on 16 vCPUs (AMD EPYC).", "r²SCAN relaxation (16 atoms, 48 k-points, 6 steps): 6 s on 16 vCPUs (AMD EPYC).", "r²SCAN single point with band energies (16 atoms, 48 k-points, bands at 108 k-points): 10 s on 16 vCPUs (AMD EPYC).", "r²SCAN single point with band energies (16 atoms, 48 k-points, bands at 10 k-points): 9 s on 4 vCPUs (AMD EPYC).", "Together these used 11 vCPU-minutes."]}}